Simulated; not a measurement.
{"material": "amorphous Nb₂O₅ on monolayer WS₂", "family": "amorphous insulators on monolayer channels", "design": {"channel": "WS2", "host": "Nb", "guest": null, "share": 0.4, "nitrogen": 0}, "what": "one periodic stack of amorphous Nb₂O₅ and monolayer WS₂, with two interfaces", "formula": "Nb32W12H8O84S24", "method": "A stack is periodic, with one perfect trigonal prismatic sheet of 12 formula units between the two faces of a film of the insulator. The film was melted and quenched alone by the learned potential PET-MAD, with every mass set to 25 u, and four hydrogens on each face, which extra anions balance (two H₂O in an oxide). Restraints kept it within 21 Å, the anions apart, and each hydrogen on an anion near its face. That potential, with D3's dispersion, laid the sheet on the film and set the stack's height. Then r²SCAN+rVV10 relaxed its atoms for up to about eight steps at Γ, and r²SCAN at one other k-point lined up the sheet and the film's middle by the potentials at their atoms. The insulator's edges are medians over 6 cells of the glass alone, which PET-MAD quenched and r²SCAN relaxed. They are from PBE0 with 1/ε∞ of exact exchange, in one snapshot of PET-MAD's zero-point and 300 K vibrations. The sheet is cut from the 2H crystal, as r²SCAN+rVV10 relaxes that. Its edges are the free sheet's in HSE06, each moved as spin–orbit coupling moves r²SCAN's. The code is our DFT code, but for the crystal, the spin–orbit shifts and the glass's ε∞, which are VASP's.", "check_against_measurements": {"summary": "This method failed its check, against 20 barriers for holes by photoemission on MoS₂ and WS₂ of one or more layers. A change of insulator was 1.31 eV off (root mean square), where 0.5 was allowed and predicting no change gives 1.28. The values were 1.0 eV off, and the worst, one each of TiO₂ and ZnO, 2.5 eV. Three changes of channel on silica were 0.95 eV off, against 0.57. Six conduction edges by internal photoemission were from 0.4 eV too low to 1.4 eV too high. These figures are from before hydrogen was tethered to the anions in the melt. The channel's gap, which the barrier for electrons subtracts, is unchecked, as are the density, the permittivity and the bonds.", "properties": {}}, "caveats": ["The barriers rest on the dipoles of the film's faces, which the potential and the assumed amount of hydrogen set, and the standard errors leave that out. The potential feels no long-range field, and nothing keeps a film unpolarised. So a stack's barriers are for the film's middle, between faces whose own can differ by 2 eV. An insulator that is grown on a sheet may meet it quite differently, and its screening of the sheet's gap isn't included.", "A stack has a gap if r²SCAN gives it over 0.3 eV at its one k-point. The others are averaged in, and the mean is unsound if they are the majority.", "By our own rule, a cell is partly crystallised if its cations' strongest Bragg peak is over half a perfect crystal's. Glassy ones have 0.15 to 0.4 of it, and some lie between.", "The hybrid's gaps of these glasses can miss those of real films by about 2 eV either way. Silica's is 9.9 eV against a measured 8.9 (Afanas'ev and Stesmans, 2000).", "The quick quench leaves defects in some films, such as molecules of water, or silicon with under four anions."], "this_stack": {"electron_barrier_ev": -0.269, "hole_barrier_ev": 3.447, "r2scan_gap_at_one_k_point_ev": 1.232}, "mean_of_all_stacks": {"electron_barrier_ev": -0.037, "hole_barrier_ev": 3.216, "percent_with_a_gap": 100.0}, "partly_crystallised": false, "strongest_bragg_peak_of_the_cations": 0.226, "closest_pair_across_without_hydrogen": {"atoms": "S–O", "angstrom": 2.91}, "hydrogens_on_no_anion": 0, "oxygens_with_two_or_more_hydrogens": 2, "quench_ps": 14.1, "structure_from_learned_potential": {"lattice_angstrom": [[10.97, 0.0, 0.0], [-5.485, 9.5, 0.0], [0.0, 0.0, 26.851]], "sites_fractional": [["W", 0.1606, 0.6539, 0.0605], ["S", 0.8269, 0.3212, 0.0024], ["S", 0.8267, 0.3204, 0.1187], ["W", 0.3272, 0.9882, 0.0607], ["S", 0.9927, 0.652, 0.0033], ["S", 0.9938, 0.654, 0.1182], ["W", 0.1606, 0.1551, 0.0609], ["S", 0.8272, 0.8206, 0.0025], ["S", 0.8271, 0.8212, 0.1186], ["W", 0.3269, 0.4878, 0.0603], ["S", 0.994, 0.1539, 0.0024], ["S", 0.9932, 0.1542, 0.1187], ["W", 0.4933, 0.821, 0.0602], ["S", 0.1601, 0.4877, 0.0022], ["S", 0.1605, 0.488, 0.1187], ["W", 0.4939, 0.3217, 0.0609], ["S", 0.1607, 0.9886, 0.003], ["S", 0.1599, 0.9876, 0.1188], ["W", 0.6599, 0.6545, 0.0608], ["S", 0.3272, 0.3206, 0.0024], ["S", 0.3271, 0.3221, 0.1189], ["W", 0.8269, 0.9875, 0.0604], ["S", 0.4943, 0.6546, 0.0021], ["S", 0.4928, 0.6548, 0.1183], ["W", 0.6603, 0.1544, 0.0604], ["S", 0.326, 0.8216, 0.0023], ["S", 0.3269, 0.8212, 0.1186], ["W", 0.8262, 0.4866, 0.061], ["S", 0.4934, 0.155, 0.0026], ["S", 0.4941, 0.1546, 0.1188], ["W", 0.9935, 0.8206, 0.0605], ["S", 0.6609, 0.4882, 0.0027], ["S", 0.6606, 0.4889, 0.1192], ["W", 0.9938, 0.3207, 0.0605], ["S", 0.6606, 0.9881, 0.002], ["S", 0.6602, 0.9878, 0.1182], ["Nb", 0.6869, 0.4742, 0.6503], ["O", 0.13, 0.2313, 0.8342], ["O", 0.7349, 0.6376, 0.7046], ["Nb", 0.4589, 0.6008, 0.6115], ["O", 0.0607, 0.0444, 0.7703], ["O", 0.6625, 0.95, 0.2349], ["O", 0.2654, 0.9402, 0.4424], ["O", 0.2961, 0.2997, 0.3978], ["O", 0.5289, 0.0863, 0.8855], ["O", 0.1093, 0.7136, 0.6389], ["O", 0.7, 0.743, 0.3207], ["Nb", 0.0061, 0.7924, 0.5975], ["O", 0.6069, 0.0708, 0.444], ["O", 0.0136, 0.7874, 0.7269], ["O", 0.4727, 0.8393, 0.843], ["Nb", 0.423, 0.6807, 0.4783], ["O", 0.2815, 0.0834, 0.7302], ["O", 0.6625, 0.9842, 0.351], ["O", 0.5032, 0.4877, 0.662], ["O", 0.1802, 0.6077, 0.2619], ["O", 0.3204, 0.4822, 0.4553], ["Nb", 0.5298, 0.5067, 0.7399], ["O", 0.4633, 0.5982, 0.5438], ["O", 0.0192, 0.8017, 0.9202], ["O", 0.9041, 0.5387, 0.3184], ["Nb", 0.2212, 0.8793, 0.3729], ["O", 0.4624, 0.7593, 0.3158], ["O", 0.3533, 0.3756, 0.7668], ["O", 0.1946, 0.7058, 0.3503], ["O", 0.9757, 0.6885, 0.2271], ["O", 0.1337, 0.1824, 0.6839], ["Nb", 0.241, 0.1887, 0.7977], ["O", 0.6591, 0.0494, 0.5878], ["Nb", 0.6746, 0.1295, 0.6479], ["O", 0.5639, 0.3473, 0.7117], ["Nb", 0.1341, 0.3358, 0.4173], ["O", 0.6613, 0.2371, 0.5241], ["Nb", 0.4841, 0.1506, 0.7313], ["Nb", 0.2554, 0.9427, 0.5107], ["O", 0.0746, 0.4479, 0.6817], ["Nb", 0.5983, 0.7749, 0.3759], ["Nb", 0.6103, 0.1038, 0.3745], ["Nb", 0.0808, 0.2741, 0.6433], ["O", 0.8417, 0.635, 0.6149], ["Nb", 0.1616, 0.5846, 0.626], ["O", 0.8532, 0.5238, 0.5087], ["O", 0.0727, 0.5107, 0.568], ["O", 0.6309, 0.6931, 0.2201], ["O", 0.6065, 0.4294, 0.3783], ["O", 0.0848, 0.1722, 0.4664], ["Nb", 0.0478, 0.5735, 0.4881], ["O", 0.5795, 0.654, 0.4371], ["O", 0.8303, 0.0735, 0.5121], ["Nb", 0.9764, 0.0035, 0.4143], ["O", 0.565, 0.8511, 0.5089], ["O", 0.6339, 0.4687, 0.279], ["O", 0.6041, 0.4493, 0.5812], ["Nb", 0.9073, 0.0739, 0.8116], ["O", 0.3627, 0.7031, 0.6222], ["O", 0.4477, 0.7764, 0.4156], ["O", 0.1296, 0.9527, 0.6374], ["O", 0.6485, 0.9647, 0.6883], ["O", 0.9214, 0.4794, 0.778], ["O", 0.0839, 0.9472, 0.3797], ["O", 0.4411, 0.2052, 0.8044], ["Nb", 0.0805, 0.9692, 0.703], ["O", 0.0501, 0.1869, 0.5818], ["O", 0.5367, 0.6818, 0.7383], ["O", 0.2254, 0.8333, 0.8471], ["O", 0.9596, 0.9131, 0.4757], ["O", 0.6294, 0.7504, 0.6358], ["O", 0.2305, 0.0512, 0.8505], ["O", 0.6168, 0.2135, 0.3088], ["O", 0.9994, 0.1768, 0.3822], ["O", 0.5355, 0.3892, 0.4741], ["O", 0.9331, 0.7115, 0.8179], ["Nb", 0.0445, 0.8655, 0.8605], ["O", 0.2531, 0.4394, 0.6238], ["O", 0.0956, 0.769, 0.5393], ["O", 0.4828, 0.0113, 0.7747], ["O", 0.7863, 0.8911, 0.4027], ["O", 0.4298, 0.9924, 0.5322], ["Nb", 0.2978, 0.5895, 0.312], ["O", 0.7781, 0.9298, 0.7717], ["Nb", 0.9004, 0.3475, 0.7283], ["O", 0.8806, 0.2143, 0.6598], ["O", 0.9514, 0.2372, 0.7651], ["O", 0.3655, 0.5042, 0.2677], ["Nb", 0.664, 0.4026, 0.5226], ["O", 0.8452, 0.4931, 0.695], ["O", 0.9248, 0.8945, 0.5704], ["Nb", 0.9932, 0.0547, 0.5264], ["O", 0.1442, 0.8665, 0.3025], ["O", 0.1984, 0.0632, 0.532], ["Nb", 0.7013, 0.8369, 0.7017], ["O", 0.9389, 0.9606, 0.8597], ["Nb", 0.7143, 0.393, 0.3336], ["O", 0.0428, 0.4134, 0.4582], ["O", 0.7919, 0.1088, 0.853], ["O", 0.2601, 0.6817, 0.4966], ["O", 0.7588, 0.2975, 0.385], ["O", 0.4665, 0.5623, 0.3553], ["Nb", 0.4065, 0.0248, 0.8376], ["O", 0.1796, 0.4562, 0.361], ["Nb", 0.5715, 0.5943, 0.2804], ["O", 0.7061, 0.2196, 0.7256], ["O", 0.6954, 0.3107, 0.6301], ["O", 0.8951, 0.9282, 0.6842], ["Nb", 0.4675, 0.4483, 0.4168], ["O", 0.4061, 0.0112, 0.3595], ["Nb", 0.8578, 0.6104, 0.7568], ["Nb", 0.0653, 0.6791, 0.2855], ["O", 0.6691, 0.5324, 0.7871], ["O", 0.4817, 0.0727, 0.6696], ["Nb", 0.6414, 0.0439, 0.5136], ["O", 0.0542, 0.6729, 0.4364], ["H", 0.6455, 0.9504, 0.2703], ["H", 0.9539, 0.7453, 0.2062], ["H", 0.6418, 0.7883, 0.2185], ["H", 0.6133, 0.9919, 0.2194], ["H", 0.5032, 0.8304, 0.81], ["H", 0.7176, 0.1253, 0.8653], ["H", 0.2281, 0.7479, 0.8518], ["H", 0.5574, 0.88, 0.863]]}, "structure_after_r2scan": {"lattice_angstrom": [[10.97, 0.0, 0.0], [-5.485, 9.5, 0.0], [0.0, 0.0, 26.851]], "sites_fractional": [["W", 0.1585, 0.6428, 0.0645], ["S", 0.8248, 0.3095, 0.0061], ["S", 0.825, 0.3096, 0.1231], ["W", 0.3253, 0.9768, 0.0649], ["S", 0.9914, 0.6418, 0.0063], ["S", 0.9918, 0.6426, 0.1225], ["W", 0.1586, 0.1434, 0.0649], ["S", 0.8251, 0.8098, 0.0061], ["S", 0.8259, 0.8098, 0.123], ["W", 0.3248, 0.4763, 0.0644], ["S", 0.9921, 0.143, 0.0062], ["S", 0.9916, 0.1433, 0.1231], ["W", 0.4914, 0.8098, 0.0644], ["S", 0.1582, 0.4761, 0.006], ["S", 0.1584, 0.4764, 0.123], ["W", 0.4916, 0.3099, 0.0649], ["S", 0.1594, 0.9776, 0.0065], ["S", 0.158, 0.9759, 0.1232], ["W", 0.6585, 0.6434, 0.0647], ["S", 0.325, 0.3094, 0.0062], ["S", 0.3251, 0.3104, 0.1233], ["W", 0.8254, 0.9764, 0.0646], ["S", 0.4919, 0.6432, 0.0061], ["S", 0.4909, 0.643, 0.1227], ["W", 0.6582, 0.1433, 0.0646], ["S", 0.3249, 0.8103, 0.006], ["S", 0.325, 0.8095, 0.1231], ["W", 0.8247, 0.4759, 0.0646], ["S", 0.4916, 0.1435, 0.0064], ["S", 0.4919, 0.1434, 0.1233], ["W", 0.992, 0.8095, 0.0642], ["S", 0.6582, 0.4764, 0.0063], ["S", 0.6583, 0.4768, 0.1232], ["W", 0.9917, 0.3097, 0.0646], ["S", 0.6587, 0.9767, 0.0061], ["S", 0.6582, 0.9762, 0.1229], ["Nb", 0.6897, 0.4796, 0.6461], ["O", 0.1265, 0.2351, 0.8289], ["O", 0.7368, 0.6462, 0.7016], ["Nb", 0.4606, 0.6102, 0.6086], ["O", 0.0566, 0.0473, 0.7674], ["O", 0.7488, 0.9726, 0.2429], ["O", 0.2638, 0.9567, 0.4476], ["O", 0.2891, 0.2965, 0.3971], ["O", 0.524, 0.0979, 0.8838], ["O", 0.1064, 0.7178, 0.6384], ["O", 0.7006, 0.7262, 0.3232], ["Nb", 0.0097, 0.8023, 0.5956], ["O", 0.5914, 0.0562, 0.4435], ["O", 0.0153, 0.7943, 0.724], ["O", 0.4652, 0.8475, 0.8444], ["Nb", 0.4327, 0.6855, 0.475], ["O", 0.2806, 0.0914, 0.7288], ["O", 0.6561, 0.975, 0.3501], ["O", 0.5087, 0.4951, 0.6552], ["O", 0.1647, 0.5811, 0.2603], ["O", 0.3199, 0.4832, 0.4539], ["Nb", 0.5305, 0.5096, 0.7364], ["O", 0.4687, 0.5973, 0.542], ["O", 0.0068, 0.8029, 0.9181], ["O", 0.8794, 0.4752, 0.3101], ["Nb", 0.1869, 0.8477, 0.3812], ["O", 0.4726, 0.7505, 0.3084], ["O", 0.3555, 0.38, 0.7638], ["O", 0.204, 0.7016, 0.3417], ["O", 0.9919, 0.6989, 0.2328], ["O", 0.1323, 0.1898, 0.6819], ["Nb", 0.2407, 0.192, 0.7941], ["O", 0.66, 0.0539, 0.5869], ["Nb", 0.6704, 0.1306, 0.647], ["O", 0.5607, 0.3537, 0.7076], ["Nb", 0.1373, 0.34, 0.4148], ["O", 0.6924, 0.2561, 0.5184], ["Nb", 0.4893, 0.1586, 0.7317], ["Nb", 0.2664, 0.9749, 0.5139], ["O", 0.0727, 0.4579, 0.6784], ["Nb", 0.604, 0.7732, 0.3717], ["Nb", 0.5781, 0.0758, 0.3738], ["Nb", 0.0781, 0.2838, 0.6428], ["O", 0.8453, 0.6418, 0.6119], ["Nb", 0.1628, 0.5948, 0.6223], ["O", 0.87, 0.5485, 0.5009], ["O", 0.073, 0.5278, 0.5623], ["O", 0.642, 0.7017, 0.2236], ["O", 0.5879, 0.4165, 0.3719], ["O", 0.0816, 0.1827, 0.467], ["Nb", 0.0634, 0.5852, 0.4874], ["O", 0.581, 0.6516, 0.4351], ["O", 0.8274, 0.0761, 0.5091], ["Nb", 0.9758, 0.0108, 0.4153], ["O", 0.5598, 0.8532, 0.5092], ["O", 0.6177, 0.4534, 0.2751], ["O", 0.6219, 0.4533, 0.5743], ["Nb", 0.9074, 0.0797, 0.8089], ["O", 0.3606, 0.7129, 0.6169], ["O", 0.4465, 0.7721, 0.4126], ["O", 0.1377, 0.9606, 0.6354], ["O", 0.6481, 0.9704, 0.6878], ["O", 0.9279, 0.4942, 0.7749], ["O", 0.0999, 0.9733, 0.3846], ["O", 0.4422, 0.2095, 0.8013], ["Nb", 0.0833, 0.9776, 0.7007], ["O", 0.0373, 0.1998, 0.5808], ["O", 0.535, 0.6841, 0.7326], ["O", 0.2171, 0.8359, 0.8473], ["O", 0.9596, 0.9215, 0.4773], ["O", 0.6297, 0.7612, 0.6323], ["O", 0.2288, 0.058, 0.8476], ["O", 0.5789, 0.1777, 0.3061], ["O", 0.9929, 0.1796, 0.3826], ["O", 0.5421, 0.3897, 0.4697], ["O", 0.9255, 0.7228, 0.8149], ["Nb", 0.0399, 0.8713, 0.8596], ["O", 0.2512, 0.4495, 0.6223], ["O", 0.1105, 0.7927, 0.5382], ["O", 0.4776, 0.0116, 0.7733], ["O", 0.7877, 0.8883, 0.4011], ["O", 0.443, 0.0213, 0.5329], ["Nb", 0.2968, 0.588, 0.3085], ["O", 0.7788, 0.9327, 0.7681], ["Nb", 0.8998, 0.3562, 0.7263], ["O", 0.8777, 0.2237, 0.66], ["O", 0.9524, 0.2465, 0.7616], ["O", 0.363, 0.4967, 0.2647], ["Nb", 0.682, 0.4151, 0.5152], ["O", 0.8424, 0.498, 0.6923], ["O", 0.9281, 0.906, 0.5718], ["Nb", 0.9981, 0.0666, 0.5267], ["O", 0.0495, 0.7924, 0.3265], ["O", 0.1989, 0.0909, 0.5345], ["Nb", 0.703, 0.8419, 0.6996], ["O", 0.9367, 0.9711, 0.8577], ["Nb", 0.6816, 0.3595, 0.3265], ["O", 0.0472, 0.4287, 0.4561], ["O", 0.7867, 0.1155, 0.8469], ["O", 0.2674, 0.6846, 0.4955], ["O", 0.7159, 0.2722, 0.3836], ["O", 0.459, 0.5582, 0.3541], ["Nb", 0.4011, 0.0255, 0.8368], ["O", 0.1779, 0.4535, 0.3585], ["Nb", 0.5638, 0.5873, 0.2784], ["O", 0.7027, 0.2274, 0.7265], ["O", 0.6916, 0.312, 0.6294], ["O", 0.8967, 0.9322, 0.6804], ["Nb", 0.4654, 0.4466, 0.4141], ["O", 0.3755, 0.9776, 0.3632], ["Nb", 0.8595, 0.6203, 0.7542], ["Nb", 0.0427, 0.6403, 0.2906], ["O", 0.6678, 0.5352, 0.7838], ["O", 0.4797, 0.0777, 0.6692], ["Nb", 0.6432, 0.0503, 0.5121], ["O", 0.0852, 0.6979, 0.431], ["H", 0.7288, 0.9852, 0.2771], ["H", 0.987, 0.78, 0.2219], ["H", 0.6814, 0.8065, 0.2264], ["H", 0.7175, 0.0246, 0.2229], ["H", 0.5054, 0.8462, 0.8124], ["H", 0.7186, 0.1351, 0.8626], ["H", 0.2194, 0.752, 0.8562], ["H", 0.5409, 0.8755, 0.8682]]}, "definitions": "The barrier for holes is the channel's valence edge less the insulator's, and that for electrons is the insulator's conduction edge less the channel's. By our own rule, the glass's valence edge passes over one filled level for every 20 anions, which in oxides usually puts it 0.2 to 0.7 eV under the highest, and with nitrogen can put it further. Its conduction edge passes over up to as many empty levels that are spread over fewer than ten atoms.", "run_times": ["r²SCAN and HSE06 on the channel in our DFT code, 2 runs (3 to 12 atoms): 22 to 28 s each on 16 vCPUs (AMD EPYC, Intel Xeon).", "melt, quench and vibrations of the glass with PET-MAD, 6 runs (98 atoms): 1,696 to 1,790 s each on 4 vCPUs (Intel Xeon).", "r²SCAN relaxation of the glass in our DFT code, 6 runs (98 atoms): 217 to 749 s each on 16 vCPUs (AMD EPYC, Intel Xeon).", "levels of the glass in our DFT code, once with HSE06 and twice with dielectric-dependent PBE0, 6 runs (98 atoms): 242 to 459 s each on 16 vCPUs (AMD EPYC).", "melt and quench of the film with PET-MAD, 16 runs (124 atoms): 790 to 2,065 s each on 4 vCPUs (AMD EPYC, Intel Xeon).", "relaxation of the sheet on the film with PET-MAD and D3, 16 runs (160 atoms): 249 to 810 s each on 4 vCPUs (AMD EPYC, Intel Xeon).", "r²SCAN+rVV10 relaxation of the stack in our DFT code, 16 runs (160 atoms): 60 to 149 s each on 16 vCPUs (AMD EPYC, Intel Xeon)."]}